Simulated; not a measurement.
{"formula": "Sr2BiH", "space_group": "P4/nmm", "property": "refractive index and optical absorption", "method": {"name": "r²SCAN with spin–orbit coupling, by independent particles, with the shift that would give HSE06's gap without the coupling, and without excitons, local fields or phonons", "program": "dft", "known_error": "In our tests it missed 15 measured gaps of compounds of Tl, Pb or Bi by 0.4 eV on average, mostly too low, and eight refractive indices were 4% too high."}, "notes": ["Each transition is smeared by 0.1 eV, which limits how well an onset is placed.", "The remaining notes are on the crystal's structure and ground state.", "Without spin–orbit coupling, the gap in r²SCAN+rVV10 of a compound of Pb, Bi or Po can be far wider than the real one, as it is in PbTe and Bi₂Te₃.", "With spin–orbit coupling a gap in r²SCAN+rVV10 is usually too narrow, so it needn't be nearer the real one than the gap without."], "caution": "Some of these results are doubtful; see the notes after them.", "values": {"refractive_index_at_long_wavelengths": 2.94, "electronic_permittivity": 8.65, "refractive_index_at_589_nm": 3.8, "refractive_index_at_589_nm_by_polarisation": {"across c": 3.78, "along c": 3.85}, "birefringence_at_long_wavelengths": 0.041, "birefringence_at_589_nm": 0.071, "abbe_number": null, "onset_of_direct_absorption_at_1_per_μm_eV": 1.25, "onset_above_band_gap_eV": 0.43, "onset_of_direct_absorption_at_10_per_μm_eV": 2.14, "direct_absorption_at_589_nm_per_μm": 8.8, "efficiency_of_an_ideal_solar_cell_0.5_μm_thick_by_direct_absorption_percent": 17.7}, "structure": {"origin_choice": 2, "cell": {"a": 4.901, "c": 9.252}, "sites": [["Sr", "2a", 0.75, 0.25, 0], ["Sr", "2c", 0.25, 0.25, 0.3528], ["Bi", "2c", 0.25, 0.25, 0.7233], ["H", "2c", 0.25, 0.25, 0.0848]], "relaxed_in": "r²SCAN+rVV10", "starting_structure": "a calculated one, made by putting other elements into a structure from the Materials Project or the Crystallography Open Database and relaxing it with the learned potential PET-OMat"}, "ground_state": {"method": "r²SCAN+rVV10", "program": "dft", "energy_above_hull_meV_per_atom": 0, "magnetic_order": "none"}, "notes_on_the_results": {"notes": ["Every transition is moved up by 0.19 eV, which without the coupling would make the least direct gap 1.68 eV, as in HSE06. The coupling narrows r²SCAN's least direct gap by 0.49 eV, to 1.00 eV, which the shift makes 1.19 eV. It narrows r²SCAN's band gap by 0.48 eV, and the same change turns the 1.30 eV in HSE06 into 0.82 eV.", "Some polarisation reaches 1 per μm at 1.21 eV, and at 1.75 eV all of them do, a spread of 0.54 eV. By axis, it is first reached at 1.21 eV across c and 1.75 eV along c.", "Up to 8 eV, the mean ε₂, smoothed by 0.1 eV, has peaks of 14 at 3.1 eV and 9.9 at 4.0 eV.", "Light of 589 nm lies above the direct gap, so the index there is the real part of a complex one, which we haven't tested and which can change fast with the wavelength. The mean index rises by 0.6547 from 656 to 486 nm, for an Abbe number of 4.3, which doesn't count, since the crystal absorbs at or near those wavelengths.", "Sunlight (AM1.5G) offers 53.3 mA/cm² above the band gap of 0.82 eV, of which a film 500 nm thick on a mirror, with no reflection at its front, absorbs 36.5 by direct transitions. With only the radiative loss of a perfect absorber with that gap, a film's efficiency would be 17.7%. With so indirect a gap a real film also absorbs with a phonon's help, as silicon does, and could be far more efficient.", "Without the coupling, by the same functional and shift, absorption would reach 1 per μm at 1.69 eV, which is 0.39 eV above its band gap of 1.30 eV; the spread between polarisations would be 0.48 eV; at 589 nm the absorption would be 4.5 per μm and the index 3.52; a film's efficiency would be 20.0%."]}, "run_times": {"this_property": ["r²SCAN single point, 2 runs (8 atoms): 4 s (75 k-points) and 10 s (192 k-points) on 4 vCPUs (Intel Xeon).", "r²SCAN single point with band energies, 3 runs (8 atoms, 75 k-points): from 6 s (bands at 15 k-points) to 11 s (bands at 46 k-points) on 4 vCPUs (Intel Xeon), summing to 23 s.", "HSE06 single point with band energies (8 atoms, 64 k-points, bands at 1 k-point): 10 s on 16 vCPUs (AMD EPYC).", "r²SCAN+SOC single point with band energies (8 atoms, 75 k-points, with a search for the band edges over many further k-points): 8 s on 16 vCPUs (AMD EPYC).", "r²SCAN+SOC single point with independent-particle optics (8 atoms, 128 k-points, 8,192-point k-mesh for the optics, 194 bands): 5.7 min on 16 vCPUs (AMD EPYC).", "r²SCAN single point with independent-particle optics (8 atoms, 128 k-points, 8,192-point k-mesh for the optics, 97 bands): 37 s on 16 vCPUs (AMD EPYC).", "r²SCAN single point with independent-particle optics (8 atoms, 72 k-points, 97 bands, k·p interpolation between the k-points): 35 s on 4 vCPUs (Intel Xeon).", "Together these used 1.8 vCPU-hours."]}}